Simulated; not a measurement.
{"formula": "Y3Al5O12", "space_group": "Ia-3d", "property": "relaxed structure and ground state", "method": {"name": "BLYP", "program": "dft", "in_general": "The crystal is relaxed with density functional theory in a plane-wave PAW code, using BLYP, a GGA functional, with spin. DFT starts from a learned potential's guess (PET-MAD or PET-OMat) where that lies near the starting structure, and from the starting structure too where the guess goes far. A few collinear magnetic orders are tried wherever a moment survives, and the relaxation keeps the starting symmetry unless such an order lowers it. All this is at 0 K, for perfectly ordered crystals, without zero-point energy, spin–orbit coupling, a Hubbard U or long-range dispersion forces."}, "structure": {"cell": {"a": 12.2}, "sites": [["Y", "24c", 0.125, 0, 0.25], ["Al", "16a", 0, 0, 0], ["Al", "24d", 0.375, 0, 0.25], ["O", "96h", 0.0303, 0.0494, 0.6494]], "relaxed_in": "BLYP", "starting_structure": "a measured one from the Crystallography Open Database", "before_relaxation": {"space_group": "Ia-3d", "cell": {"a": 12}, "sites": [["Y", "24c", 0.125, 0, 0.25], ["Al", "16a", 0, 0, 0], ["Al", "24d", 0.375, 0, 0.25], ["O", "96h", 0.0303, 0.0506, 0.6488]]}}, "values": {"volume_Å3_per_atom": 11.35, "density_g_per_cm3": 4.34, "formation_energy_eV_per_atom": -3.465, "band_gap_eV": 4.63, "least_direct_gap_eV": 4.63, "magnetic_order": "none"}, "measured": ["Measured at an unlisted temperature: a = 12.000 Å (Dobrzycki et al., Inorganic Chemistry, 2004; COD 4312143). The relaxed volume is 5.1% larger. In the measured cell, the relaxed fractional coordinates put every atom within 0.02 Å of its measured place."], "notes_on_the_results": {"notes": ["Relaxed Y₃Al₅O₁₂: space group Ia-3d, 80 atoms in the primitive cell, 11.35 Å³ per atom, 4.34 g/cm³", "Neighbours: Y has 8 O (4 at 2.34 and 4 at 2.49 Å). Al1 has 6 O at 1.95 Å [AlO₆ octahedron, angles 87 to 93°]. Al2 has 4 O at 1.79 Å [AlO₄ tetrahedron, angles 100 to 115°]. O has 2 Al at 1.79 and 1.95 Å (131° apart) and 2 Y at 2.34 and 2.49 Å. The shortest Y–Al distance is 3.05 Å, Al–Al 3.41 Å and Y–Y 3.74 Å.", "Formation energy: −3.465 eV per atom, from hcp Y (space group P6_3/mmc), fcc Al (space group Fm-3m) and O₂ molecules.", "Magnetism: no moments survive from a start with parallel spins.", "Band gap (BLYP): 4.63 eV, direct, at Γ."]}, "run_times": {"this_calculation": ["The learned potential PET-MAD, first guess at the structure, which DFT may not use (80 atoms): 15 s on 4 vCPUs (AMD EPYC).", "BLYP single point, 2 runs (80 atoms): 17 s (4×4×4 k-mesh) and 22 s (3×3×3 k-mesh, spin-polarised) on 16 vCPUs.", "BLYP relaxation (80 atoms, 3×3×3 k-mesh, 6 steps): 21 s on 16 vCPUs (AMD EPYC).", "BLYP single point with band energies, 3 runs (80 atoms, 3×3×3 k-mesh): from 7 s (bands at 2 k-points) to 18 s (bands at 8 k-points) on 16 vCPUs, summing to 39 s.", "Together these used 27 vCPU-minutes."]}}